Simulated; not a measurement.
{"formula": "Ti5VFe4", "space_group": "P4/mmm", "property": "magnetic moments under pressure", "method": {"name": "r²SCAN, from cells of slightly less and more volume with the shape and atoms relaxed, at 0 K", "program": "dft", "known_error": "In our tests of r²SCAN on three strongly magnetic metals, the net moment's fall with pressure was within 12% of the measured one in two of them, but three times too small in YFe₂, and in 29 crystals whose d ln m/d ln V was 1 or more, another meta-GGA found no magnetic order in half, and typically differed by a factor of two in the rest."}, "notes": ["The remaining notes are on the crystal's structure and ground state.", "r²SCAN puts the magnetic metals Cr, Fe and Co too low in energy beside many of their compounds, so one that has been made can seem unstable, most of all where that element is among its competing phases.", "r²SCAN can give a metal moments that are too large, or that the real one lacks, and can choose the wrong order."], "values": {"log_moment_slope_with_log_volume": 2.88, "hydrostatic_bulk_modulus_GPa": 177}, "structure": {"cell": {"a": 2.965, "c": 15.108}, "sites": [["Ti", "1a", 0, 0, 0], ["Ti", "2g", 0, 0, 0.1937], ["Ti", "2g", 0, 0, 0.3873], ["V", "1d", 0.5, 0.5, 0.5], ["Fe", "2h", 0.5, 0.5, 0.0969], ["Fe", "2h", 0.5, 0.5, 0.2909]], "relaxed_in": "r²SCAN", "starting_structure": "a calculated one from the Alexandria database"}, "ground_state": {"method": "r²SCAN", "program": "dft", "energy_above_hull_meV_per_atom": 12, "magnetic_order": "antiferromagnetic"}, "notes_on_the_results": {"notes": ["With 2% less and more volume (steps of 0.02 in ln V), and the shape and atoms relaxed, in the same magnetic order, the pressure changes by +3.67 and −3.41 GPa, which is a bulk modulus of 177 GPa. Each 1% of volume changes a by 0.34% and c by 0.33%.", "The integral of the spin density's size, which is 0.28 μB per atom, changes by −5.80% when squeezed and by +5.70% when stretched, so d ln m/d ln V is 2.88."]}, "run_times": {"this_property": ["r²SCAN relaxation in a fixed cell, 5 runs (20 atoms, 324 k-points, spin-polarised): from 48 s (1 step) to 2.2 min (4 steps) on 16 vCPUs (AMD EPYC), summing to 7.4 min."]}}